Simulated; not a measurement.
{"formula": "Cs2YGaBr6", "space_group": "P2_1/c", "property": "electric field gradients and quadrupole couplings", "method": {"name": "r²SCAN+rVV10", "program": "dft", "known_error": "In our tests on 74 crystals, 83 quadrupole couplings of various elements lay typically 10% from the measured ones, and within 25% four times in five, though small ones can be far off."}, "notes": ["The gradients are for atoms at rest. Vzz is the tensor's principal value of largest size. A coupling is the size of eQVzz/h, for the isotope's tabulated quadrupole moment Q (Stone, IAEA, INDC(NDS)-0833, 2021). A site's number counts its element's sites in the structure's order.", "The remaining notes are on the crystal's structure and ground state.", "The gap of a halide in r²SCAN+rVV10 is typically 25 to 35% too narrow, by our tests."], "caution": "Some of these results are doubtful; see the notes after them.", "structure": {"cell": {"a": 7.981, "b": 8.085, "c": 13.947, "beta": 124.41}, "sites": [["Cs", "4e", 0.2627, 0.0454, 0.7504], ["Y", "2a", 0, 0, 0], ["Ga", "2d", 0.5, 0, 0.5], ["Br", "4e", 0.1885, -0.0026, 0.2398], ["Br", "4e", 0.2179, 0.7169, 0.0221], ["Br", "4e", 0.311, 0.1971, 0.0281]], "relaxed_in": "r²SCAN+rVV10", "starting_structure": "a calculated one from the Alexandria database"}, "values": {"sites": {"Cs": {"Vzz_1e21_V_per_m2": 2.92, "asymmetry": 0.47, "isotope": "133Cs", "quadrupole_coupling_size_MHz": 0.242, "highest_NQR_line_MHz": 0.051}, "Y": {"Vzz_1e21_V_per_m2": 0.42, "asymmetry": 0.87}, "Ga": {"Vzz_1e21_V_per_m2": 0.31, "asymmetry": 0.79, "isotope": "69Ga", "quadrupole_coupling_size_MHz": 1.28, "highest_NQR_line_MHz": 0.701}, "Br1": {"Vzz_1e21_V_per_m2": 11.1, "asymmetry": 0.09, "Vzz_axis": "along its bonds to Ga and Y", "isotope": "79Br", "quadrupole_coupling_size_MHz": 82.6, "highest_NQR_line_MHz": 41.3}, "Br2": {"Vzz_1e21_V_per_m2": 11.1, "asymmetry": 0.11, "Vzz_axis": "towards a neighbouring Y", "isotope": "79Br", "quadrupole_coupling_size_MHz": 82.7, "highest_NQR_line_MHz": 41.4}, "Br3": {"Vzz_1e21_V_per_m2": 10.9, "asymmetry": 0.13, "Vzz_axis": "towards a neighbouring Y", "isotope": "79Br", "quadrupole_coupling_size_MHz": 81.3, "highest_NQR_line_MHz": 40.8}}}, "ground_state": {"method": "r²SCAN+rVV10", "program": "dft", "energy_above_hull_meV_per_atom": 53, "magnetic_order": "none"}, "notes_on_the_results": {"notes": ["By Löwdin's projections, Br1's p orbital along the axis of Vzz holds 1.72 electrons, and the two across it 1.84 each on average; Br2's p orbital along the axis of Vzz holds 1.72 electrons, and the two across it 1.84 each on average; Br3's p orbital along the axis of Vzz holds 1.72 electrons, and the two across it 1.84 each on average. These counts move charge from anions to cations, so they compare only between sites with like neighbours, and to about 0.03 electron. In our tests an imbalance of under 0.2 electron followed the gradient poorly.", "Where the asymmetry is near 1, Vzz's sign and axis say little."]}, "run_times": {"this_property": ["r²SCAN+rVV10 single point with electric field gradients (20 atoms, 60 k-points): 17 s on 16 vCPUs (Intel Xeon).", "r²SCAN+rVV10 single point (20 atoms, 60 k-points): 26 s on 16 vCPUs (Intel Xeon).", "Together these used 11 vCPU-minutes."]}}